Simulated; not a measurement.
{"material": "amorphous La₃₆Ge₉Te₅₅ oxide", "nominal_atomic_percent": {"Ge": 3.19, "La": 12.77, "O": 64.54, "Te": 19.5}, "how_its_cells_were_made": "The learned potential PET-MAD-S 1.6 cooled 6 melts of about 100 atoms (starting temperature 3300 to 3900 K) at 72 to 86 K/ps, with its pressure corrected to DFT's, to 45% of their starting temperature, and then to 300 K in a few ps. VASP, in r²SCAN+rVV10 without spin, then relaxed each glass's atoms and volume at 0 K. Springs kept the hot anions from pairing. So fast a quench leaves more disorder than a real glass has, and the composition may really crystallise or unmix.", "cell": "Number 1 of 6. One cell's values scatter about the glass's.", "atoms_in_the_cell": {"Ge": 3, "La": 12, "O": 62, "Te": 19}, "structure": {"method": "A learned potential's quench, last relaxed in r²SCAN+rVV10 by our DFT code.", "cubic_cell_side_angstrom": 11.814, "positions_angstrom": {"Ge": [[9.89, 1.11, 4.87], [7.43, 4.7, 8.04], [1.46, 1.89, 1.6]], "La": [[1.56, 7.65, 8.33], [7.43, 1.59, 10.4], [10.36, 7.52, 0.67], [5.5, 2.13, 2.24], [10.93, 0.32, 10.84], [2.2, 3.12, 7.88], [4.53, 7.66, 1.02], [4.97, 4.69, 10.22], [1.7, 1.25, 4.67], [11.53, 10.53, 2.77], [8.15, 4.67, 4.27], [5.72, 2.41, 6.52]], "O": [[3.17, 5.86, 11.49], [11.11, 6.92, 8.31], [3.73, 4.04, 2.61], [6.43, 5.93, 8.75], [2.73, 7.23, 2.49], [2.92, 3.09, 10.21], [6.89, 3.11, 8.61], [5.63, 6.86, 3.04], [1.44, 5.57, 4.33], [1.38, 0.2, 2.03], [9.14, 5.08, 8.11], [9.3, 6.86, 10.47], [1.18, 2.87, 2.97], [9.61, 2.37, 11.36], [4.34, 4.48, 7.73], [10.48, 4.78, 0.74], [11.57, 9.83, 0.27], [0.07, 2.07, 8.82], [0.72, 8.25, 5.99], [8.91, 6.66, 2.67], [3.94, 9.43, 10.96], [2.87, 6.54, 6.61], [10.42, 5.4, 4.77], [7.1, 4.48, 6.35], [4.8, 11.79, 6.29], [0.04, 7.45, 2.58], [7.45, 1.23, 1.09], [5.79, 5.82, 0.39], [5.84, 11.54, 10.25], [3.73, 0.57, 3.52], [4.85, 11.79, 1.18], [10.02, 0.18, 1.5], [3.36, 3.07, 5.4], [10.67, 0.93, 6.5], [1.61, 10.44, 4.4], [7.55, 7.13, 4.96], [7.51, 0.82, 6.67], [1.08, 9.47, 9.66], [6.42, 9.03, 0.05], [1.53, 11.72, 11.03], [4.0, 6.97, 9.02], [4.18, 1.6, 8.37], [7.43, 4.05, 1.94], [5.76, 3.62, 4.29], [7.42, 4.16, 10.94], [9.12, 2.6, 4.6], [7.4, 9.12, 3.46], [6.46, 0.91, 4.13], [8.64, 11.24, 11.19], [0.54, 6.75, 11.22], [1.57, 5.19, 9.18], [0.15, 2.26, 0.43], [4.84, 9.51, 3.02], [8.92, 11.44, 4.58], [0.45, 3.62, 6.19], [3.04, 2.12, 0.84], [9.65, 9.16, 2.27], [2.9, 9.62, 6.9], [2.14, 0.72, 6.97], [11.31, 0.69, 3.97], [5.27, 2.44, 11.36], [9.44, 0.93, 9.02]], "Te": [[1.58, 9.87, 11.38], [8.25, 11.33, 1.21], [1.3, 6.07, 2.47], [0.13, 5.44, 5.79], [7.09, 11.44, 5.31], [10.27, 2.99, 1.17], [2.3, 8.88, 5.25], [1.5, 5.1, 11.07], [4.62, 6.35, 7.37], [10.27, 2.15, 7.88], [5.95, 8.15, 4.31], [9.05, 8.1, 3.84], [5.7, 9.67, 10.26], [10.35, 5.71, 9.46], [4.07, 4.52, 4.35], [3.69, 1.48, 10.93], [3.67, 10.93, 2.34], [7.6, 5.32, 0.56], [3.61, 11.61, 7.71]]}}, "density": {"method": "The volume that VASP's r²SCAN+rVV10 gave after the learned potential's quench.", "known_error": "It was 4% from the measured density (root mean square) in 45 oxide glasses and dense films.", "g_per_cm3": 5.34}, "thermal_conductivity": {"method": "Calculated by the harmonic theory of Allen and Feldman, in r²SCAN+rVV10 without spin, by our plane-wave PAW DFT code. That relaxed the cell's atoms again at its volume, to 0.003 eV/Å, and found its force constants by perturbation theory, at 500 eV and Γ. They were interpolated to 4×4×4 wavevectors, with the long-ranged forces of the Born charges. A mode's diffusivity sums its couplings to the others by the heat flux, and we gave that sum's delta function a Gaussian's standard deviation of 0.86 meV, which is four spacings of the lower half of the modes. The modes have Bose–Einstein statistics, and the structure is frozen at every temperature. Anharmonicity, the long free paths of sound waves, any electrons' heat and a film's interfaces are left out.", "known_error": "It usually reads low, and it failed its check on films. For about 55 bulk oxide glasses at room temperature, it gave a median 0.8 of the measured value, and 0.65 to 1.1 for eight in ten. About a quarter of those were measured as diffusivities, which we multiplied by our own heat capacities. For 19 oxide and nitride films the median was 0.8 too, but that range was 0.5 to 1.6, and it predicted the changes between one laboratory's films no better than assuming none. In–Zn and In–Ga–Zn oxides read 0.45 to 0.75, and no oxide of Hf or Zr could be checked. Other temperatures are nearly unchecked, and the cold values can be much lower still, as Si₃N₄'s was at 100 K.", "at_300_k_w_per_m_k": 0.442, "along_x_y_and_z_at_300_k_w_per_m_k": [0.517, 0.391, 0.417], "by_temperature_w_per_m_k": {"100 K": 0.287, "150 K": 0.351, "200 K": 0.393, "250 K": 0.421, "300 K": 0.442, "400 K": 0.467, "500 K": 0.482, "600 K": 0.491}}, "dielectric_response": {"method": "Perturbation theory in r²SCAN+rVV10 by our DFT code, on a shifted 2×2×2 mesh, with the ions' part from the harmonic modes at Γ. One soft mode can dominate that part in a cell.", "known_error": "These weren't themselves checked against measurements. In 356 oxide cells both constants were a median 2% above those of a method in VASP, whose static constant erred by about 25% against measured oxides. That one was 1.6 to 1.8 times too high for five of nine films with much La or Zr, and only 0.4 to 0.6 of the four highest measured constants, those of Nb₂O₅, SrTa₂O₆, LaLuO₃ and a bismuth borate.", "electronic_dielectric_constant": 3.86, "static_dielectric_constant": 16.1, "mean_born_charges_e": {"Ge": 3.53, "La": 4.25, "O": -2.06, "Te": 3.47}}, "run_times": ["r²SCAN+rVV10 relaxation, perturbation theory with a field and Allen–Feldman sums in our DFT code (96 atoms): 764 s on 16 vCPUs (AMD EPYC)."]}